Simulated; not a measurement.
{"series": "Ions by the loss of I from FeI2(CO)ₙ, in the gas", "what_changes": "the number of CO ligands, n", "about": "These values are gathered from the members' own records, and the series may have further members that aren't given here. A pair of members is compared in the methods that have both. The methods disagree on it if two put it in opposite orders, each by more than any stated margin, and it's otherwise too close to tell if one is within that margin. Signs are counted likewise. A percentage is null where the mean size is within the margin. Agreement between methods doesn't show that they're right.", "quantities": [{"quantity": "the threshold at 0 K of dissociative attachment, with the electron on what is lost, in eV", "methods_and_checks": ["A threshold is the least energy that an electron has to bring for the parts at rest, with no barrier or resonance calculated, and a negative one means that the step gives out energy. Single points in PySCF, in a triple-zeta basis with diffuse functions (quadruple zeta for CCSD(T)), on ωB97X-D3(BJ) structures, with a shared spin–orbit shift and, unless the value is vertical, zero-point energy. A member may never have been made. Each ion has the lowest form that any start reached. Other isomers weren't searched for, and may lie lower. Thresholds of attachment aren't checked against measurements."], "members": [{"member": "e⁻ + FeI2 → FeI + I⁻", "note": "The methods disagree on the spin of FeI: the quartet is lower in ωB97M-V, by up to 0.26 eV. The relaxed FeI is taken as the sextet in every method.", "ωB97M-V": 0.5, "PBE0-D3(BJ)": 0.42, "r²SCAN-D4": 0.44, "B2GP-PLYP-D3(BJ)": 0.44, "CCSD(T)": 0.41}, {"member": "e⁻ + FeI2(CO) → FeI(CO) + I⁻", "ωB97M-V": -0.68, "PBE0-D3(BJ)": -0.75, "r²SCAN-D4": -0.9, "B2GP-PLYP-D3(BJ)": -0.97, "CCSD(T)": -0.71}, {"member": "e⁻ + FeI2(CO)2 → FeI(CO)2 + I⁻", "note": "The methods disagree on the spin of FeI2(CO)2: the triplet is lower in r²SCAN-D4, by up to 0.05 eV. The relaxed FeI2(CO)2 is taken as the quintet in every method.", "ωB97M-V": -0.89, "PBE0-D3(BJ)": -0.9, "r²SCAN-D4": -1.08, "B2GP-PLYP-D3(BJ)": -0.94, "CCSD(T)": -0.8}, {"member": "e⁻ + FeI2(CO)3 → FeI(CO)3 + I⁻", "note": "The methods disagree on the spin of FeI2(CO)3: the singlet is lower in r²SCAN-D4 and B2GP-PLYP-D3(BJ), by up to 0.29 eV. The relaxed FeI2(CO)3 is taken as the triplet in every method. The methods disagree on the spin of FeI(CO)3: the quartet is lower in ωB97M-V, by up to 0.02 eV. The relaxed FeI(CO)3 is taken as the doublet in every method. Its own record has more doubts.", "ωB97M-V": -1.31, "PBE0-D3(BJ)": -1.37, "r²SCAN-D4": -1.65, "B2GP-PLYP-D3(BJ)": -2.04}, {"member": "e⁻ + FeI2(CO)4 → FeI(CO)4 + I⁻", "ωB97M-V": -1.21, "PBE0-D3(BJ)": -1.38, "r²SCAN-D4": -1.53, "B2GP-PLYP-D3(BJ)": -1.87}], "agreement": {"margin": 0.05, "all methods": {"on_each_member's_sign": {"agree": 5, "disagree": 0}, "on_each_pair's_order": {"agree": 8, "disagree": 0, "too_close_to_tell": 2}}, "PBE0-D3(BJ) against ωB97M-V": {"on_each_member's_sign": {"agree": 5, "disagree": 0}, "on_each_pair's_order": {"agree": 9, "disagree": 0, "too_close_to_tell": 1}, "mean_difference": -0.078, "mean_absolute_difference_as_percent_of_the_mean_size": 8.5, "mean_absolute_difference_in_changes_between_members_as_percent_of_their_mean_size": 8.2}, "r²SCAN-D4 against ωB97M-V": {"on_each_member's_sign": {"agree": 5, "disagree": 0}, "on_each_pair's_order": {"agree": 10, "disagree": 0}, "mean_difference": -0.226, "mean_absolute_difference_as_percent_of_the_mean_size": 24.6, "mean_absolute_difference_in_changes_between_members_as_percent_of_their_mean_size": 16.6}, "B2GP-PLYP-D3(BJ) against ωB97M-V": {"on_each_member's_sign": {"agree": 5, "disagree": 0}, "on_each_pair's_order": {"agree": 9, "disagree": 0, "too_close_to_tell": 1}, "mean_difference": -0.358, "mean_absolute_difference_as_percent_of_the_mean_size": 39.0, "mean_absolute_difference_in_changes_between_members_as_percent_of_their_mean_size": 47.2}, "CCSD(T) against ωB97M-V": {"on_each_member's_sign": {"agree": 3, "disagree": 0}, "on_each_pair's_order": {"agree": 3, "disagree": 0}, "mean_difference": -0.01, "mean_absolute_difference_as_percent_of_the_mean_size": 10.1, "mean_absolute_difference_in_changes_between_members_as_percent_of_their_mean_size": 12.9}}}, {"quantity": "the threshold at 0 K of dissociative ionisation, in eV", "methods_and_checks": ["A threshold is the least energy that an electron has to bring for the parts at rest, with no barrier or resonance calculated, and a negative one means that the step gives out energy. Single points in PySCF, in a triple-zeta basis with diffuse functions (quadruple zeta for CCSD(T)), on ωB97X-D3(BJ) structures, with a shared spin–orbit shift and, unless the value is vertical, zero-point energy. A member may never have been made. Each ion has the lowest form that any start reached. Other isomers weren't searched for, and may lie lower. The check that follows covers only the members that are marked as within it. On 16 measured thresholds of dissociative ionisation (of halomethanes, three hydrides and three carbonyls), ωB97M-V is off by a mean of 0.25 eV (2.1%), which passes the limit of 3% that was set beforehand, as do its trends."], "members": [{"member": "e⁻ + FeI2 → FeI⁺ + I + 2 e⁻", "note": "The spin–orbit shift, which is only rough for a transition metal's ions, is 0.32 eV for this value.", "ωB97M-V": 10.94, "PBE0-D3(BJ)": 10.99, "r²SCAN-D4": 11.02, "B2GP-PLYP-D3(BJ)": 11.01, "CCSD(T)": 11.03}, {"member": "e⁻ + FeI2(CO) → FeI(CO)⁺ + I + 2 e⁻", "note": "The spin–orbit shift, which is only rough for a transition metal's ions, is 0.30 eV for this value.", "ωB97M-V": 10.26, "PBE0-D3(BJ)": 10.37, "r²SCAN-D4": 10.53, "B2GP-PLYP-D3(BJ)": 10.3, "CCSD(T)": 10.29}, {"member": "e⁻ + FeI2(CO)2 → FeI(CO)2⁺ + I + 2 e⁻", "note": "The methods disagree on the spin of FeI2(CO)2: the triplet is lower in r²SCAN-D4, by up to 0.05 eV. The relaxed FeI2(CO)2 is taken as the quintet in every method.", "ωB97M-V": 9.77, "PBE0-D3(BJ)": 9.88, "r²SCAN-D4": 10.03, "B2GP-PLYP-D3(BJ)": 9.82, "CCSD(T)": 9.84}, {"member": "e⁻ + FeI2(CO)3 → FeI(CO)3⁺ + I + 2 e⁻", "note": "The methods disagree on the spin of FeI2(CO)3: the singlet is lower in r²SCAN-D4 and B2GP-PLYP-D3(BJ), by up to 0.29 eV. The relaxed FeI2(CO)3 is taken as the triplet in every method. The methods disagree on the spin of FeI(CO)3⁺: the triplet is lower in r²SCAN-D4, by up to 0.08 eV. The relaxed FeI(CO)3⁺ is taken as the quintet in every method. Its own record has more doubts.", "ωB97M-V": 9.15, "PBE0-D3(BJ)": 9.43, "r²SCAN-D4": 9.89, "B2GP-PLYP-D3(BJ)": 9.39}, {"member": "e⁻ + FeI2(CO)4 → FeI(CO)4⁺ + I + 2 e⁻", "note": "The spin–orbit shift, which is only rough for a transition metal's ions, is 0.31 eV for this value.", "ωB97M-V": 9.6, "PBE0-D3(BJ)": 9.69, "r²SCAN-D4": 9.68, "B2GP-PLYP-D3(BJ)": 9.8}], "agreement": {"margin": 0.05, "all methods": {"on_each_member's_sign": {"agree": 5, "disagree": 0}, "on_each_pair's_order": {"agree": 8, "disagree": 1, "too_close_to_tell": 1}}, "PBE0-D3(BJ) against ωB97M-V": {"on_each_member's_sign": {"agree": 5, "disagree": 0}, "on_each_pair's_order": {"agree": 10, "disagree": 0}, "mean_difference": 0.128, "mean_absolute_difference_as_percent_of_the_mean_size": 1.3, "mean_absolute_difference_in_changes_between_members_as_percent_of_their_mean_size": 11.3}, "r²SCAN-D4 against ωB97M-V": {"on_each_member's_sign": {"agree": 5, "disagree": 0}, "on_each_pair's_order": {"agree": 9, "disagree": 1}, "mean_difference": 0.286, "mean_absolute_difference_as_percent_of_the_mean_size": 2.9, "mean_absolute_difference_in_changes_between_members_as_percent_of_their_mean_size": 35.6}, "B2GP-PLYP-D3(BJ) against ωB97M-V": {"on_each_member's_sign": {"agree": 5, "disagree": 0}, "on_each_pair's_order": {"agree": 9, "disagree": 0, "too_close_to_tell": 1}, "mean_difference": 0.12, "mean_absolute_difference_as_percent_of_the_mean_size": 1.2, "mean_absolute_difference_in_changes_between_members_as_percent_of_their_mean_size": 13.0}, "CCSD(T) against ωB97M-V": {"on_each_member's_sign": {"agree": 3, "disagree": 0}, "on_each_pair's_order": {"agree": 3, "disagree": 0}, "mean_difference": 0.0633, "mean_absolute_difference_as_percent_of_the_mean_size": 0.6, "mean_absolute_difference_in_changes_between_members_as_percent_of_their_mean_size": 5.1}}}, {"quantity": "the threshold at 0 K of dissociative attachment, with the electron on what remains, in eV", "methods_and_checks": ["A threshold is the least energy that an electron has to bring for the parts at rest, with no barrier or resonance calculated, and a negative one means that the step gives out energy. Single points in PySCF, in a triple-zeta basis with diffuse functions (quadruple zeta for CCSD(T)), on ωB97X-D3(BJ) structures, with a shared spin–orbit shift and, unless the value is vertical, zero-point energy. A member may never have been made. Each ion has the lowest form that any start reached. Other isomers weren't searched for, and may lie lower. Thresholds of attachment aren't checked against measurements."], "members": [{"member": "e⁻ + FeI2 → FeI⁻ + I", "ωB97M-V": 1.51, "PBE0-D3(BJ)": 1.72, "r²SCAN-D4": 1.62, "B2GP-PLYP-D3(BJ)": 1.74, "CCSD(T)": 1.57}, {"member": "e⁻ + FeI2(CO) → FeI(CO)⁻ + I", "note": "In ωB97M-V, FeI(CO)⁻ is a mixture of spins (⟨S²⟩ is 2.41, against 2.00 for a pure triplet), and no energy is corrected for that.", "ωB97M-V": 0.77, "PBE0-D3(BJ)": 0.81, "r²SCAN-D4": 0.59, "B2GP-PLYP-D3(BJ)": 0.89, "CCSD(T)": 0.51}, {"member": "e⁻ + FeI2(CO)2 → FeI(CO)2⁻ + I", "note": "The methods disagree on the spin of FeI2(CO)2: the triplet is lower in r²SCAN-D4, by up to 0.05 eV. The relaxed FeI2(CO)2 is taken as the quintet in every method. CCSD(T) is unsure, since its triples move it by 0.62 eV for this value. Its own record has more doubts.", "ωB97M-V": 0.1, "PBE0-D3(BJ)": -0.1, "r²SCAN-D4": -0.72, "B2GP-PLYP-D3(BJ)": -0.02, "CCSD(T)": -0.2}, {"member": "e⁻ + FeI2(CO)3 → FeI(CO)3⁻ + I", "note": "The methods disagree on the spin of FeI2(CO)3: the singlet is lower in r²SCAN-D4 and B2GP-PLYP-D3(BJ), by up to 0.29 eV. The relaxed FeI2(CO)3 is taken as the triplet in every method. The methods disagree on the spin of FeI(CO)3⁻: the singlet is lower in B2GP-PLYP-D3(BJ), by up to 0.92 eV. The relaxed FeI(CO)3⁻ is taken as the triplet in every method. Its own record has more doubts.", "ωB97M-V": -0.98, "PBE0-D3(BJ)": -1.16, "r²SCAN-D4": -1.65, "B2GP-PLYP-D3(BJ)": -1.22}, {"member": "e⁻ + FeI2(CO)4 → FeI(CO)4⁻ + I", "note": "ωB97M-V lies 0.32 eV outside the other functionals' range for this value, so the main value is unsure. In smaller compounds of transition metals where it did so, CCSD(T) usually lay towards the others. The double hybrid lies 1.56 eV outside the other functionals' range for this value. Either side may be wrong, as where one determinant describes a species badly.", "ωB97M-V": -0.69, "PBE0-D3(BJ)": -1.0, "r²SCAN-D4": -1.44, "B2GP-PLYP-D3(BJ)": -3.0}], "agreement": {"margin": 0.05, "all methods": {"on_each_member's_sign": {"agree": 4, "disagree": 1}, "on_each_pair's_order": {"agree": 9, "disagree": 1}}, "PBE0-D3(BJ) against ωB97M-V": {"on_each_member's_sign": {"agree": 4, "disagree": 1}, "on_each_pair's_order": {"agree": 10, "disagree": 0}, "mean_difference": -0.088, "mean_absolute_difference_as_percent_of_the_mean_size": 23.2, "mean_absolute_difference_in_changes_between_members_as_percent_of_their_mean_size": 19.9}, "r²SCAN-D4 against ωB97M-V": {"on_each_member's_sign": {"agree": 4, "disagree": 1}, "on_each_pair's_order": {"agree": 10, "disagree": 0}, "mean_difference": -0.462, "mean_absolute_difference_as_percent_of_the_mean_size": 62.5, "mean_absolute_difference_in_changes_between_members_as_percent_of_their_mean_size": 37.7}, "B2GP-PLYP-D3(BJ) against ωB97M-V": {"on_each_member's_sign": {"agree": 4, "disagree": 0, "too_close_to_tell": 1}, "on_each_pair's_order": {"agree": 9, "disagree": 1}, "mean_difference": -0.464, "mean_absolute_difference_as_percent_of_the_mean_size": 74.6, "mean_absolute_difference_in_changes_between_members_as_percent_of_their_mean_size": 84.5}, "CCSD(T) against ωB97M-V": {"on_each_member's_sign": {"agree": 2, "disagree": 1}, "on_each_pair's_order": {"agree": 3, "disagree": 0}, "mean_difference": -0.167, "mean_absolute_difference_as_percent_of_the_mean_size": 26.1, "mean_absolute_difference_in_changes_between_members_as_percent_of_their_mean_size": 25.5}}}]}